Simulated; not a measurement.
{"formula": "ScNiRhCu", "space_group": "Pmmm", "property": "relaxed structure and formation energy", "method": {"name": "r²SCAN", "program": "dft", "known_error": "On alloys and other crystals with few anions or none in our tests, it missed measured formation enthalpies by 0.05 eV per atom and volumes by 1.5% on average. Its competing phases and elements may have used any of our builds. Put on one zero, their energies agreed within 0.13 meV per atom in nine of ten, but about one magnetic run in fifty ended in another state."}, "notes": ["A learned potential took the relaxation's first steps, and DFT finished it. No distortion of lower symmetry was looked for, except any that an order of spins or orbitals brings, so the crystal may be unstable against one.", "The hull is built from a list of measured and predicted phases of these elements, in the same method. Most of those were relaxed by a learned potential and then loosely by DFT, which in a few left the potential's cell as it was.", "In our tests the cohesive energies of 22 transition metals missed by 0.4 eV per atom on average, and a compound carries its elements' errors in proportion.", "The states at the Fermi level are averaged over about 0.1 eV.", "The formation energy is relative to hcp Sc (ferromagnetic in r²SCAN, unlike the real metal; the moments lower that metal by about 40 meV per Sc atom), ferromagnetic fcc Ni, fcc Rh and fcc Cu.", "Our list of phases has no other structure of this formula, so none was compared."], "structure": {"cell": {"a": 3.638, "b": 3.81, "c": 3.91}, "sites": [["Sc", "1a", 0, 0, 0], ["Ni", "1d", 0.5, 0, 0.5], ["Rh", "1f", 0.5, 0.5, 0], ["Cu", "1g", 0, 0.5, 0.5]], "relaxed_in": "r²SCAN", "before_relaxation": {"source": "a calculated one from the Alexandria database", "space_group": "Pmmm", "cell": {"a": 3.656, "b": 3.878, "c": 3.953}, "sites": [["Sc", "1a", 0, 0, 0], ["Ni", "1d", 0.5, 0, 0.5], ["Rh", "1f", 0.5, 0.5, 0], ["Cu", "1g", 0, 0.5, 0.5]]}}, "values": {"formation_energy_eV_per_atom": -0.481, "energy_above_hull_meV_per_atom": 56, "cohesive_energy_eV_per_atom": 4.99, "band_gap_eV": 0.0, "states_at_fermi_level_per_eV_per_atom": 0.58, "unenhanced_sommerfeld_coefficient_mJ_per_K2_per_mol_of_atoms": 1.36, "density_g_per_cm3": 8.28, "volume_Å3_per_atom": 13.55, "magnetic_order": "none", "dimensions_of_bonding": 3, "is_polar": false, "nearest_neighbours_Å": {"Ni–Cu": 2.63, "Sc–Rh": 2.63}, "neighbours": {"Sc": "4 Rh at 2.63 Å, 4 Ni at 2.67 Å and 4 Cu at 2.73 Å [cuboctahedron]", "Ni": "4 Cu at 2.63 Å, 4 Sc at 2.67 Å and 4 Rh at 2.73 Å [cuboctahedron]", "Rh": "4 Sc at 2.63 Å, 4 Cu at 2.67 Å and 4 Ni at 2.73 Å [cuboctahedron]", "Cu": "4 Ni at 2.63 Å, 4 Rh at 2.67 Å and 4 Sc at 2.73 Å [cuboctahedron]"}, "shortest_distances_of_other_pairs_Å": {"Sc–Sc": 3.64, "Ni–Ni": 3.64, "Rh–Rh": 3.64, "Cu–Cu": 3.64}, "lowest_mixture_of_other_formulas": [{"formula": "ScRh", "space_group": "Pm-3m", "share_of_atoms": 0.5, "formation_energy_eV_per_atom": -1.075, "structure_is_from": "the Materials Project"}, {"formula": "Cu", "share_of_atoms": 0.25}, {"formula": "Ni", "share_of_atoms": 0.25}], "energy_above_that_mixture_meV_per_atom": 56}, "notes_on_the_results": {"notes": ["No lower state came from starting with parallel or opposed spins."]}, "run_times": {"relaxation_and_ground_state": ["The learned potential PET-OMat, first guess at the structure, which DFT may not use (4 atoms): 12 s on 4 vCPUs (AMD EPYC).", "r²SCAN single point, 12 runs: from 5 s (4 atoms, 588 k-points, light settings) to 23 s (8 atoms, 294 k-points, spin-polarised, light settings) on 4 vCPUs (AMD EPYC), summing to 2.3 min.", "r²SCAN relaxation (4 atoms, 686 k-points, 6 steps): 10 s on 4 vCPUs (AMD EPYC).", "r²SCAN relaxation (4 atoms, 3,744 k-points, 5 steps): 20 s on 16 vCPUs (AMD EPYC).", "r²SCAN single point with band energies (4 atoms, 784 k-points, bands at 615 k-points): 15 s on 4 vCPUs (AMD EPYC).", "Together these used 17 vCPU-minutes."]}}